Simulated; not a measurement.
{"formula": "Y2As", "space_group": "Pnma", "property": "magnetic ground state among collinear orders", "method": {"name": "r²SCAN+rVV10", "program": "dft", "known_error": "On metals with no moment on V to Ni or in an f shell in our tests, it told rightly whether a magnet has a net moment or is an antiferromagnet in 4 of 7, gave moments to 7 of 18 that have no magnetic order, and made weak magnets' moments several times too large. Its competing phases and elements may have used any of our builds. Put on one zero, their energies agreed within 0.13 meV per atom in nine of ten, but about one magnetic run in fifty ended in another state."}, "structure": {"cell": {"a": 7.599, "b": 3.933, "c": 10.375}, "sites": [["Y", "4c", 0.0238, 0.25, 0.196], ["Y", "4c", 0.3247, 0.25, 0.9556], ["As", "4c", 0.1815, 0.25, 0.6724]], "relaxed_in": "r²SCAN+rVV10", "starting_structure": "a calculated one from the Alexandria database"}, "values": {"magnetic_order": "none", "kind_of_order_is_decided_in_this_method": true, "net_moment_μB_per_formula_unit": 0.0}, "ground_state": {"method": "r²SCAN+rVV10", "program": "dft", "energy_above_hull_meV_per_atom": 83}, "notes_on_the_results": {"notes": ["No lower state came from starting with parallel or opposed spins."]}}